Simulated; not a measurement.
{"formula": "K2VCl4F2", "space_group": "C2/m", "property": "orbital make-up of the electronic states", "method": {"name": "r²SCAN+U+rVV10 (U = 1 eV on V), with Löwdin's projections of the states", "program": "our DFT code", "known_error": "In our tests on eleven compounds of Cr to Ni, VASP's U, which acts on other orbitals than our DFT code's, gave the d states 1 to 9 points more of the valence edge, in one made the lowest empty state another band's, and moved the d states' centre up by up to 0.4 eV and the anion's p down by up to 0.6 in the five where those were compared, while another choice of orbitals often changes a share by 10 to 60% of itself."}, "notes": ["Our DFT code projects the states on free atoms' orbitals, made orthogonal by Löwdin's method, and our own script averages over energy, so counts and shares are approximate.", "A shell's centre is the mean energy of the middle 80% of its filled states, over all its element's atoms, and its marks are the means around their 10% and 90% points. Its count includes its share of the bonds, so a formally empty shell has one too.", "What a shell has below the lowest energy that is counted, as in the 2s bands of N, O and F, is left out, so its count can be short.", "Energies are from the valence-band top, and states are counted down to −12 eV, or −17 for K 3p. A shell may have gaps between its marks, so its centre is a mean and needn't be a level. Weight in a distant band can pull a mark far out, and the centre too.", "The U lowers the filled states of the shell that it acts on and raises the empty ones, so these figures depend on its size.", "The shares of the highest filled and the lowest empty state are means over any states that are degenerate with them. Those within 0.3 eV can differ, since a flatter band nearby can outweigh that state.", "The rest of the states lies in shells that aren't named, such as most elements' outer s, or in no orbital, as between the atoms. Most metals' empty p shells aren't projected on, so their neighbours' counts and shares take in part of that weight.", "The remaining notes are on the crystal's structure and ground state.", "In our tests on five chlorides and bromides, the gap in r²SCAN with a U was up to 1.5 eV too narrow. We have tested no fluoride, whose gap may be several eV too narrow.", "r²SCAN+U+rVV10 can choose the wrong magnetic order, or give one to a crystal that really has none.", "A U can give moments to a compound with one d electron that really has none, as it does the metal SrVO₃, and VO₂, whose ions really pair."], "caution": "The crystal's structure or ground state is in some doubt; see the notes after the results.", "values": {"filled_shells": {"K 3p": {"electrons_per_atom": 6.0, "centre_eV": -11.42, "lower_mark_eV": -11.5, "upper_mark_eV": -11.4}, "V 3d": {"electrons_per_atom": 3.0, "centre_eV": -2.93, "lower_mark_eV": -5.2, "upper_mark_eV": -0.1}, "Cl 3p": {"electrons_per_atom": 5.5, "centre_eV": -1.54, "lower_mark_eV": -3.2, "upper_mark_eV": -0.6}, "F 2p": {"electrons_per_atom": 5.5, "centre_eV": -4.18, "lower_mark_eV": -5.4, "upper_mark_eV": -2.7}}, "shares_within_0.3_eV_of_the_valence_band_top_percent": {"Cl 3p": 56, "V 3d": 42, "the rest": 2}, "shares_within_0.3_eV_of_the_conduction_band_bottom_percent": {"V 3d": 79, "F 2p": 14, "Cl 3p": 6, "the rest": 2}, "shares_of_the_highest_filled_state_percent": {"V 3d": 51, "Cl 3p": 47, "the rest": 1}, "shares_of_the_lowest_empty_state_percent": {"V 3d": 80, "F 2p": 14, "Cl 3p": 4, "the rest": 2}}, "structure": {"cell": {"a": 10.839, "b": 6.927, "c": 6.856, "beta": 129.04}, "sites": [["K", "4i", 0.2509, 0, 0.7885], ["V", "2a", 0, 0, 0], ["Cl", "8j", 0.0263, 0.2401, 0.2664], ["F", "4i", 0.2084, 0, 0.1664]], "relaxed_in": "r²SCAN+U+rVV10 (U = 1 eV on V)", "starting_structure": "a calculated one, made by putting other elements into a structure from the Materials Project or the Crystallography Open Database and relaxing it with the learned potential PET-OMat"}, "ground_state": {"method": "r²SCAN+U+rVV10", "program": "our DFT code", "energy_above_hull_meV_per_atom": 0, "magnetic_order": "antiferromagnetic"}, "notes_on_the_results": {"notes": ["The highest energy at which K 3p holds most of the states is −11.32 eV, and the next band begins 5.65 eV above that.", "The remaining notes are on the crystal's structure and ground state.", "The electrons with a U may settle in several states, and this is the lowest that a search found in this cell."]}, "run_times": {"this_property": ["Our DFT code, r²SCAN+U+rVV10 single point with density of states (18 atoms, 48 k-points, 486-point k-mesh for the density of states, spin-polarised): 2.3 min on 16 vCPUs (Intel Xeon)."]}}